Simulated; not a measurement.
{"formula": "BiThNSe2", "space_group": "P4/nmm", "property": "spin–orbit splittings at the band edges", "method": {"name": "r²SCAN with spin–orbit coupling", "program": "dft", "known_error": "In our tests on 11 semiconductors with no atom heavier than tellurium, r²SCAN's split-off energies were typically 5% under the measured ones (in Carrier and Wei, arXiv:cond-mat/0403409), while its gaps are usually too narrow, and its spin splittings have had only one test against measurement (Sakano et al., arXiv:1205.3005)."}, "notes": ["The bands, and so the gap, were made self-consistent with spin–orbit coupling, with no atom moved.", "The remaining notes are on the crystal's structure and ground state.", "Without spin–orbit coupling, the gap in r²SCAN+rVV10 of a compound of Pb, Bi or Po can be far wider than the real one, as it is in PbTe and Bi₂Te₃.", "With spin–orbit coupling a gap in r²SCAN+rVV10 is usually too narrow, so it needn't be nearer the real one than the gap without."], "structure": {"origin_choice": 2, "cell": {"a": 4.099, "c": 14.743}, "sites": [["Bi", "2c", 0.25, 0.25, 0.367], ["Th", "2c", 0.25, 0.25, 0.9218], ["N", "2a", 0.75, 0.25, 0], ["Se", "2c", 0.25, 0.25, 0.1879], ["Se", "2c", 0.25, 0.25, 0.6012]], "relaxed_in": "r²SCAN+rVV10", "starting_structure": "a calculated one from the Alexandria database"}, "values": {"r²SCAN_gap_without_the_coupling_eV": 0.45, "r²SCAN_gap_with_the_coupling_eV": 0.0}, "ground_state": {"method": "r²SCAN+rVV10", "program": "dft", "energy_above_hull_meV_per_atom": 13, "magnetic_order": "none"}, "notes_on_the_results": {"notes": ["With the coupling any gap is under 0.05 eV in this functional, so there are no band edges to tell of.", "HSE06 with the coupling keeps a gap, of 0.15 eV.", "The remaining notes are on the crystal's structure and ground state.", "Spin–orbit coupling takes the ground state's density of states at the Fermi level from 0.00 to 0.03 per eV per atom."]}, "run_times": {"this_property": ["r²SCAN single point, 2 runs (10 atoms): 14 s (32 k-points) and 18 s (243 k-points) on 4 vCPUs (Intel Xeon).", "r²SCAN single point with band energies, 6 runs (10 atoms, 128 k-points): from 21 s (bands at 10 k-points) to 52 s (bands at 79 k-points) on 4 vCPUs (Intel Xeon), summing to 3.1 min.", "r²SCAN+SOC single point with band energies (10 atoms, 64 k-points, with a search for the band edges over many further k-points): 17 s on 16 vCPUs (Intel Xeon).", "Together these used 19 vCPU-minutes."]}}